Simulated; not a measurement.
{"formula": "VCrAl", "space_group": "C2/m", "property": "effective masses", "method": {"name": "r²SCAN without spin–orbit coupling or phonons, as the bare bands' conductivity masses, averaged over each edge's carriers at 300 K", "program": "The DFT code and BoltzTraP2 26.3.1", "known_error": "We have no test on magnets, whose masses depend strongly on the functional."}, "notes": ["A carrier's mass is the harmonic mean over directions.", "The distance to the next band is the least at one k-point, among the states within 0.1 eV of the edge.", "The moments are held in their order, which a real crystal may have lost at 300 K. Another order, even of nearly the same energy, can halve or double a heavy mass.", "The remaining notes are on the crystal's structure and ground state.", "r²SCAN puts the magnetic metals Cr, Fe and Co too low in energy beside many of their compounds, so one that has been made can seem unstable, most of all where that element is among its competing phases.", "r²SCAN can choose the wrong magnetic order, or give one to a crystal that really has none."], "caution": "Some of these results are doubtful; see the notes after them.", "structure": {"cell": {"a": 9.739, "b": 3.14, "c": 5.823, "beta": 107.98}, "sites": [["V", "4i", 0.1625, 0, 0.0731], ["Cr", "4i", 0.4927, 0, 0.7555], ["Al", "4i", 0.1628, 0, 0.592]], "relaxed_in": "r²SCAN", "starting_structure": "a calculated one from the Alexandria database"}, "values": {"electron_mass_mₑ": 2.4, "electron_masses_by_direction_mₑ": {"along b": 1.3, "at 4° from [10−1]": 3.4, "at 21° from the normal to the ab plane": 4.9}, "electron_density_of_states_mass_mₑ": 7.1, "effective_density_of_conduction_states_at_300_K_per_cm3": 4.7e+20, "distance_to_the_next_conduction_band_of_its_spin_eV": 0.14, "hole_mass_mₑ": 2.2, "hole_masses_by_direction_mₑ": {"along b": 1.5, "at 5° from the normal to the bc plane": 2.0, "at 5° from c": 6.1}, "hole_density_of_states_mass_mₑ": 5.7, "effective_density_of_valence_states_at_300_K_per_cm3": 3.4e+20, "distance_to_the_next_valence_band_of_its_spin_eV": 0.0}, "ground_state": {"method": "r²SCAN", "program": "dft", "energy_above_hull_meV_per_atom": 48, "magnetic_order": "antiferromagnetic"}, "notes_on_the_results": {"notes": ["The gap of these bands, 0.29 eV, is well under HSE06's, 0.62, but HSE06 can overstate the gaps of such compounds, so either may be the nearer.", "The real crystal may be a metal, without these band edges.", "The magnetic cell is twice as large as the crystal's primitive cell. That folds the bands, so the next band can be the same one, brought from another wavevector.", "The remaining notes are on the crystal's structure and ground state.", "Another structure of this formula, one from OQMD in space group I4mm, lies 24 meV per atom below the crystal.", "Calculated moments can open a gap as narrow as this crystal's in one that is really a metal, as r²SCAN's do in TaSe₂, though a real gap may also be wider."]}, "run_times": {"this_property": ["r²SCAN single point with band energies, 6 runs (12 atoms, 240 k-points, spin-polarised): from 13 s (bands at 2 k-points) to 47 s (bands at 320 k-points) on 16 vCPUs (Intel Xeon), summing to 2.8 min.", "BoltzTraP2, band interpolation and Boltzmann transport (12 atoms, 16 bands, 632 irreducible k-points): 16 s on 4 vCPUs (AMD EPYC).", "Together these used 46 vCPU-minutes."]}}